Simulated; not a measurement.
{"formula": "CrHPO3·2H2O", "space_group": "P2_12_12_1", "property": "infrared spectrum", "method": {"name": "r²SCAN+U (U = 1 eV on Cr), from the harmonic vibrations at Γ and the Born charges, with those charges from Berry phases, and with the electronic permittivity in HSE06", "program": "dft", "known_error": "In our tests of r²SCAN on 200 measured infrared and Raman lines of 41 crystals, half of the frequencies were within 1.6% and nine in ten within 7%, soft ones worst, but no intensity was compared with a measurement; none of those tests was on a magnet."}, "notes": ["In our tests HSE06's electronic permittivity was 5% below the measured one in MnO, and 7 to 25% below PBEsol+U's in four oxides.", "By symmetry, the optical modes are 36A, seen in Raman spectra alone; and 35B1 + 35B2 + 35B3, seen in both Raman and infrared spectra.", "Only a few kinds of bond are examined in naming a mode's motion, so it may also stretch others.", "The lines are at their harmonic, transverse frequencies. Stability away from Γ wasn't calculated. Intensities are areas, averaged over directions and for a mole of the formula as it's written. A relative one has the largest as 100, and is null where symmetry forbids the line. Brackets give the direction of the field that is absorbed. Only the main shares of the kinetic energy are given.", "Harmonic stretches of bonds to H lie several per cent above the real ones.", "The remaining notes are on the crystal's structure and ground state.", "In our tests on oxides, the gap in r²SCAN with a U missed measured ones by 0.5 eV on average, and was about as often too wide as too narrow.", "r²SCAN+U can choose the wrong magnetic order, or give one to a crystal that really has none."], "values": {"infrared_active_lines": 105, "strongest_line_cm-1": 3109, "its_intensity_km_per_mol": 1639, "total_intensity_km_per_mol": 10923, "highest_polar_longitudinal_frequency_cm-1": 3643, "lines": [{"frequency_cm-1": 71, "symmetry": "A", "relative_intensity": null, "raman_active": true, "kinetic_energy": "O 57%, Cr 25%"}, {"frequency_cm-1": 78, "symmetry": "B1 (∥ c)", "relative_intensity": 0, "raman_active": true, "kinetic_energy": "O 60%, Cr 30%"}, {"frequency_cm-1": 78, "symmetry": "A", "relative_intensity": null, "raman_active": true, "kinetic_energy": "O 62%, Cr 30%"}, {"frequency_cm-1": 82, "symmetry": "B3 (∥ a)", "relative_intensity": 0, "raman_active": true, "kinetic_energy": "O 72%, Cr 17%", "motion": "shifts H₂O groups"}, {"frequency_cm-1": 102, "symmetry": "B1 (∥ c)", "relative_intensity": 1, "raman_active": true, "kinetic_energy": "O 77%, Cr 16%", "motion": "shifts H₂O groups"}, {"frequency_cm-1": 106, "symmetry": "B2 (∥ b)", "relative_intensity": 0, "raman_active": true, "kinetic_energy": "O 78%", "motion": "shifts H₂O groups"}, {"frequency_cm-1": 112, "symmetry": "B1 (∥ c)", "relative_intensity": 0, "raman_active": true, "kinetic_energy": "O 87%", "motion": "shifts H₂O groups"}, {"frequency_cm-1": 115, "symmetry": "B3 (∥ a)", "relative_intensity": 0, "raman_active": true, "kinetic_energy": "O 93%", "motion": "shifts H₂O groups"}, {"frequency_cm-1": 117, "symmetry": "B2 (∥ b)", "relative_intensity": 0, "raman_active": true, "kinetic_energy": "O 49%, Cr 37%"}, {"frequency_cm-1": 118, "symmetry": "A", "relative_intensity": null, "raman_active": true, "kinetic_energy": "O 71%, Cr 21%", "motion": "shifts H₂O groups"}, {"frequency_cm-1": 122, "symmetry": "B2 (∥ b)", "relative_intensity": 0, "raman_active": true, "kinetic_energy": "O 64%, Cr 20%"}, {"frequency_cm-1": 123, "symmetry": "A", "relative_intensity": null, "raman_active": true, "kinetic_energy": "O 72%, P 16%"}, {"frequency_cm-1": 127, "symmetry": "B1 (∥ c)", "relative_intensity": 0, "raman_active": true, "kinetic_energy": "O 53%, Cr 34%"}, {"frequency_cm-1": 130, "symmetry": "B3 (∥ a)", "relative_intensity": 0, "raman_active": true, "kinetic_energy": "O 77%", "motion": "turns HPO₃ groups"}, {"frequency_cm-1": 134, "symmetry": "B2 (∥ b)", "relative_intensity": 0, "raman_active": true, "kinetic_energy": "O 80%", "motion": "shifts H₂O groups"}, {"frequency_cm-1": 136, "symmetry": "B3 (∥ a)", "relative_intensity": 0, "raman_active": true, "kinetic_energy": "Cr 51%, O 44%"}, {"frequency_cm-1": 137, "symmetry": "A", "relative_intensity": null, "raman_active": true, "kinetic_energy": "O 53%, Cr 33%"}, {"frequency_cm-1": 148, "symmetry": "B1 (∥ c)", "relative_intensity": 0, "raman_active": true, "kinetic_energy": "O 74%, P 21%"}, {"frequency_cm-1": 152, "symmetry": "B3 (∥ a)", "relative_intensity": 0, "raman_active": true, "kinetic_energy": "O 76%, P 16%"}, {"frequency_cm-1": 158, "symmetry": "B2 (∥ b)", "relative_intensity": 0, "raman_active": true, "kinetic_energy": "O 65%, Cr 17%"}, {"frequency_cm-1": 170, "symmetry": "A", "relative_intensity": null, "raman_active": true, "kinetic_energy": "O 92%"}, {"frequency_cm-1": 177, "symmetry": "B1 (∥ c)", "relative_intensity": 0, "raman_active": true, "kinetic_energy": "O 71%"}, {"frequency_cm-1": 177, "symmetry": "A", "relative_intensity": null, "raman_active": true, "kinetic_energy": "O 56%, P 22%, Cr 18%"}, {"frequency_cm-1": 182, "symmetry": "B3 (∥ a)", "relative_intensity": 0, "raman_active": true, "kinetic_energy": "O 56%, P 26%", "motion": "shifts HPO₃ groups"}, {"frequency_cm-1": 182, "symmetry": "B2 (∥ b)", "relative_intensity": 0, "raman_active": true, "kinetic_energy": "O 86%"}, {"frequency_cm-1": 189, "symmetry": "B3 (∥ a)", "relative_intensity": 0, "raman_active": true, "kinetic_energy": "O 64%, Cr 29%", "motion": "shifts H₂O groups"}, {"frequency_cm-1": 197, "symmetry": "B1 (∥ c)", "relative_intensity": 1, "raman_active": true, "kinetic_energy": "O 66%, Cr 26%"}, {"frequency_cm-1": 197, "symmetry": "A", "relative_intensity": null, "raman_active": true, "kinetic_energy": "O 55%, P 22%, Cr 19%"}, {"frequency_cm-1": 205, "symmetry": "B1 (∥ c)", "relative_intensity": 1, "raman_active": true, "kinetic_energy": "O 58%, Cr 24%"}, {"frequency_cm-1": 207, "symmetry": "B2 (∥ b)", "relative_intensity": 1, "raman_active": true, "kinetic_energy": "O 66%, Cr 21%"}, {"frequency_cm-1": 211, "symmetry": "A", "relative_intensity": null, "raman_active": true, "kinetic_energy": "O 50%, Cr 35%"}, {"frequency_cm-1": 216, "symmetry": "B3 (∥ a)", "relative_intensity": 0, "raman_active": true, "kinetic_energy": "O 65%, Cr 18%"}, {"frequency_cm-1": 222, "symmetry": "B2 (∥ b)", "relative_intensity": 0, "raman_active": true, "kinetic_energy": "O 78%"}, {"frequency_cm-1": 225, "symmetry": "A", "relative_intensity": null, "raman_active": true, "kinetic_energy": "O 85%"}, {"frequency_cm-1": 241, "symmetry": "B2 (∥ b)", "relative_intensity": 0, "raman_active": true, "kinetic_energy": "O 66%, Cr 27%"}, {"frequency_cm-1": 242, "symmetry": "B1 (∥ c)", "relative_intensity": 0, "raman_active": true, "kinetic_energy": "O 53%, Cr 31%"}, {"frequency_cm-1": 243, "symmetry": "B3 (∥ a)", "relative_intensity": 2, "raman_active": true, "kinetic_energy": "O 65%, Cr 18%"}, {"frequency_cm-1": 256, "symmetry": "B3 (∥ a)", "relative_intensity": 1, "raman_active": true, "kinetic_energy": "O 77%"}, {"frequency_cm-1": 270, "symmetry": "B2 (∥ b)", "relative_intensity": 0, "raman_active": true, "kinetic_energy": "O 67%, Cr 23%", "motion": "shifts H₂O groups"}, {"frequency_cm-1": 274, "symmetry": "B1 (∥ c)", "relative_intensity": 4, "raman_active": true, "kinetic_energy": "O 78%", "motion": "shifts H₂O groups"}, {"frequency_cm-1": 278, "symmetry": "A", "relative_intensity": null, "raman_active": true, "kinetic_energy": "O 75%", "motion": "shifts H₂O groups"}, {"frequency_cm-1": 279, "symmetry": "B1 (∥ c)", "relative_intensity": 3, "raman_active": true, "kinetic_energy": "O 78%", "motion": "shifts H₂O groups"}, {"frequency_cm-1": 288, "symmetry": "B2 (∥ b)", "relative_intensity": 2, "raman_active": true, "kinetic_energy": "O 62%, Cr 23%"}, {"frequency_cm-1": 292, "symmetry": "B3 (∥ a)", "relative_intensity": 0, "raman_active": true, "kinetic_energy": "O 78%", "motion": "shifts H₂O groups"}, {"frequency_cm-1": 295, "symmetry": "A", "relative_intensity": null, "raman_active": true, "kinetic_energy": "O 85%"}, {"frequency_cm-1": 300, "symmetry": "A", "relative_intensity": null, "raman_active": true, "kinetic_energy": "O 51%, Cr 43%"}, {"frequency_cm-1": 320, "symmetry": "B2 (∥ b)", "relative_intensity": 0, "raman_active": true, "kinetic_energy": "O 62%, Cr 20%", "motion": "stretches Cr–O"}, {"frequency_cm-1": 323, "symmetry": "B1 (∥ c)", "relative_intensity": 3, "raman_active": true, "kinetic_energy": "O 59%, Cr 33%"}, {"frequency_cm-1": 329, "symmetry": "B3 (∥ a)", "relative_intensity": 0, "raman_active": true, "kinetic_energy": "O 54%, Cr 33%"}, {"frequency_cm-1": 342, "symmetry": "A", "relative_intensity": null, "raman_active": true, "kinetic_energy": "O 90%"}, {"frequency_cm-1": 377, "symmetry": "B1 (∥ c)", "relative_intensity": 0, "raman_active": true, "kinetic_energy": "O 90%"}, {"frequency_cm-1": 385, "symmetry": "B3 (∥ a)", "relative_intensity": 5, "raman_active": true, "kinetic_energy": "O 71%, Cr 23%", "motion": "stretches Cr–O"}, {"frequency_cm-1": 401, "symmetry": "B2 (∥ b)", "relative_intensity": 5, "raman_active": true, "kinetic_energy": "O 69%, Cr 27%", "motion": "stretches Cr–O"}, {"frequency_cm-1": 415, "symmetry": "B2 (∥ b)", "relative_intensity": 2, "raman_active": true, "kinetic_energy": "O 69%, Cr 17%", "motion": "shifts H₂O groups"}, {"frequency_cm-1": 423, "symmetry": "B3 (∥ a)", "relative_intensity": 0, "raman_active": true, "kinetic_energy": "O 72%", "motion": "stretches Cr–O"}, {"frequency_cm-1": 444, "symmetry": "B1 (∥ c)", "relative_intensity": 0, "raman_active": true, "kinetic_energy": "O 64%, Cr 27%", "motion": "stretches Cr–O"}, {"frequency_cm-1": 444, "symmetry": "A", "relative_intensity": null, "raman_active": true, "kinetic_energy": "O 54%, Cr 24%, H 21%", "motion": "stretches Cr–O"}, {"frequency_cm-1": 458, "symmetry": "A", "relative_intensity": null, "raman_active": true, "kinetic_energy": "O 75%, P 21%", "motion": "bends HPO₃ groups"}, {"frequency_cm-1": 459, "symmetry": "B1 (∥ c)", "relative_intensity": 0, "raman_active": true, "kinetic_energy": "O 68%, P 21%", "motion": "bends HPO₃ groups"}, {"frequency_cm-1": 472, "symmetry": "B2 (∥ b)", "relative_intensity": 0, "raman_active": true, "kinetic_energy": "O 66%, P 17%", "motion": "bends HPO₃ groups"}, {"frequency_cm-1": 474, "symmetry": "B3 (∥ a)", "relative_intensity": 0, "raman_active": true, "kinetic_energy": "O 67%, P 19%", "motion": "bends HPO₃ groups"}, {"frequency_cm-1": 510, "symmetry": "B2 (∥ b)", "relative_intensity": 2, "raman_active": true, "kinetic_energy": "O 77%, P 15%", "motion": "bends HPO₃ groups"}, {"frequency_cm-1": 521, "symmetry": "A", "relative_intensity": null, "raman_active": true, "kinetic_energy": "O 66%", "motion": "bends HPO₃ groups"}, {"frequency_cm-1": 522, "symmetry": "B3 (∥ a)", "relative_intensity": 0, "raman_active": true, "kinetic_energy": "O 55%, H 34%"}, {"frequency_cm-1": 530, "symmetry": "B1 (∥ c)", "relative_intensity": 3, "raman_active": true, "kinetic_energy": "H 73%, O 19%", "motion": "turns H₂O groups"}, {"frequency_cm-1": 532, "symmetry": "B1 (∥ c)", "relative_intensity": 0, "raman_active": true, "kinetic_energy": "O 58%, H 22%", "motion": "bends HPO₃ groups"}, {"frequency_cm-1": 535, "symmetry": "B2 (∥ b)", "relative_intensity": 0, "raman_active": true, "kinetic_energy": "H 77%, O 15%", "motion": "turns H₂O groups"}, {"frequency_cm-1": 537, "symmetry": "A", "relative_intensity": null, "raman_active": true, "kinetic_energy": "H 77%, O 19%", "motion": "turns H₂O groups"}, {"frequency_cm-1": 538, "symmetry": "B3 (∥ a)", "relative_intensity": 0, "raman_active": true, "kinetic_energy": "H 66%, O 28%", "motion": "turns H₂O groups"}, {"frequency_cm-1": 583, "symmetry": "B2 (∥ b)", "relative_intensity": 0, "raman_active": true, "kinetic_energy": "H 94%", "motion": "turns H₂O groups"}, {"frequency_cm-1": 587, "symmetry": "A", "relative_intensity": null, "raman_active": true, "kinetic_energy": "H 81%", "motion": "turns H₂O groups"}, {"frequency_cm-1": 603, "symmetry": "B3 (∥ a)", "relative_intensity": 5, "raman_active": true, "kinetic_energy": "H 52%, O 31%"}, {"frequency_cm-1": 617, "symmetry": "B1 (∥ c)", "relative_intensity": 2, "raman_active": true, "kinetic_energy": "H 57%, O 30%", "motion": "turns H₂O groups"}, {"frequency_cm-1": 620, "symmetry": "A", "relative_intensity": null, "raman_active": true, "kinetic_energy": "O 49%, P 27%, H 24%", "motion": "bends HPO₃ groups"}, {"frequency_cm-1": 634, "symmetry": "B2 (∥ b)", "relative_intensity": 11, "raman_active": true, "kinetic_energy": "O 54%, P 30%", "motion": "bends HPO₃ groups"}, {"frequency_cm-1": 642, "symmetry": "B3 (∥ a)", "relative_intensity": 9, "raman_active": true, "kinetic_energy": "H 51%, O 31%, P 17%"}, {"frequency_cm-1": 645, "symmetry": "B1 (∥ c)", "relative_intensity": 2, "raman_active": true, "kinetic_energy": "H 46%, O 34%, P 19%"}, {"frequency_cm-1": 731, "symmetry": "A", "relative_intensity": null, "raman_active": true, "kinetic_energy": "H 91%", "motion": "turns H₂O groups"}, {"frequency_cm-1": 734, "symmetry": "B1 (∥ c)", "relative_intensity": 7, "raman_active": true, "kinetic_energy": "H 95%", "motion": "turns H₂O groups"}, {"frequency_cm-1": 736, "symmetry": "B2 (∥ b)", "relative_intensity": 1, "raman_active": true, "kinetic_energy": "H 94%", "motion": "turns H₂O groups"}, {"frequency_cm-1": 742, "symmetry": "B3 (∥ a)", "relative_intensity": 0, "raman_active": true, "kinetic_energy": "H 90%", "motion": "turns H₂O groups"}, {"frequency_cm-1": 771, "symmetry": "A", "relative_intensity": null, "raman_active": true, "kinetic_energy": "H 92%", "motion": "turns H₂O groups"}, {"frequency_cm-1": 775, "symmetry": "B3 (∥ a)", "relative_intensity": 6, "raman_active": true, "kinetic_energy": "H 91%", "motion": "turns H₂O groups"}, {"frequency_cm-1": 793, "symmetry": "B1 (∥ c)", "relative_intensity": 11, "raman_active": true, "kinetic_energy": "H 91%", "motion": "turns H₂O groups"}, {"frequency_cm-1": 795, "symmetry": "B2 (∥ b)", "relative_intensity": 0, "raman_active": true, "kinetic_energy": "H 94%", "motion": "turns H₂O groups"}, {"frequency_cm-1": 931, "symmetry": "B3 (∥ a)", "relative_intensity": 2, "raman_active": true, "kinetic_energy": "H 83%", "motion": "turns H₂O groups"}, {"frequency_cm-1": 936, "symmetry": "A", "relative_intensity": null, "raman_active": true, "kinetic_energy": "H 92%", "motion": "turns H₂O groups"}, {"frequency_cm-1": 942, "symmetry": "B2 (∥ b)", "relative_intensity": 2, "raman_active": true, "kinetic_energy": "H 80%", "motion": "turns H₂O groups"}, {"frequency_cm-1": 942, "symmetry": "A", "relative_intensity": null, "raman_active": true, "kinetic_energy": "H 84%", "motion": "turns H₂O groups"}, {"frequency_cm-1": 942, "symmetry": "B1 (∥ c)", "relative_intensity": 1, "raman_active": true, "kinetic_energy": "H 91%", "motion": "turns H₂O groups"}, {"frequency_cm-1": 946, "symmetry": "B2 (∥ b)", "relative_intensity": 0, "raman_active": true, "kinetic_energy": "H 96%", "motion": "turns H₂O groups"}, {"frequency_cm-1": 947, "symmetry": "B1 (∥ c)", "relative_intensity": 3, "raman_active": true, "kinetic_energy": "H 85%", "motion": "turns H₂O groups"}, {"frequency_cm-1": 956, "symmetry": "B3 (∥ a)", "relative_intensity": 1, "raman_active": true, "kinetic_energy": "H 95%", "motion": "turns H₂O groups"}, {"frequency_cm-1": 999, "symmetry": "B2 (∥ b)", "relative_intensity": 10, "raman_active": true, "kinetic_energy": "O 81%", "motion": "stretches P–O symmetrically"}, {"frequency_cm-1": 1001, "symmetry": "B1 (∥ c)", "relative_intensity": 3, "raman_active": true, "kinetic_energy": "O 78%", "motion": "stretches P–O symmetrically"}, {"frequency_cm-1": 1002, "symmetry": "B3 (∥ a)", "relative_intensity": 1, "raman_active": true, "kinetic_energy": "O 78%", "motion": "stretches P–O symmetrically"}, {"frequency_cm-1": 1004, "symmetry": "A", "relative_intensity": null, "raman_active": true, "kinetic_energy": "O 83%", "motion": "stretches P–O symmetrically"}, {"frequency_cm-1": 1014, "symmetry": "B1 (∥ c)", "relative_intensity": 0, "raman_active": true, "kinetic_energy": "H 87%", "motion": "bends HPO₃ groups"}, {"frequency_cm-1": 1015, "symmetry": "B3 (∥ a)", "relative_intensity": 0, "raman_active": true, "kinetic_energy": "H 83%, O 16%", "motion": "bends HPO₃ groups"}, {"frequency_cm-1": 1017, "symmetry": "A", "relative_intensity": null, "raman_active": true, "kinetic_energy": "H 88%", "motion": "bends HPO₃ groups"}, {"frequency_cm-1": 1018, "symmetry": "B2 (∥ b)", "relative_intensity": 0, "raman_active": true, "kinetic_energy": "H 88%", "motion": "bends HPO₃ groups"}, {"frequency_cm-1": 1023, "symmetry": "A", "relative_intensity": null, "raman_active": true, "kinetic_energy": "H 92%", "motion": "bends HPO₃ groups"}, {"frequency_cm-1": 1024, "symmetry": "B2 (∥ b)", "relative_intensity": 0, "raman_active": true, "kinetic_energy": "H 91%", "motion": "bends HPO₃ groups"}, {"frequency_cm-1": 1026, "symmetry": "B1 (∥ c)", "relative_intensity": 4, "raman_active": true, "kinetic_energy": "H 90%", "motion": "bends HPO₃ groups"}, {"frequency_cm-1": 1028, "symmetry": "B3 (∥ a)", "relative_intensity": 0, "raman_active": true, "kinetic_energy": "H 91%", "motion": "bends HPO₃ groups"}, {"frequency_cm-1": 1052, "symmetry": "B1 (∥ c)", "relative_intensity": 52, "raman_active": true, "kinetic_energy": "O 59%, P 36%", "motion": "stretches P–O antisymmetrically"}, {"frequency_cm-1": 1053, "symmetry": "A", "relative_intensity": null, "raman_active": true, "kinetic_energy": "O 60%, P 37%", "motion": "stretches P–O antisymmetrically"}, {"frequency_cm-1": 1061, "symmetry": "B2 (∥ b)", "relative_intensity": 14, "raman_active": true, "kinetic_energy": "O 52%, P 38%", "motion": "stretches P–O antisymmetrically"}, {"frequency_cm-1": 1064, "symmetry": "A", "relative_intensity": null, "raman_active": true, "kinetic_energy": "O 50%, P 37%", "motion": "stretches P–O antisymmetrically"}, {"frequency_cm-1": 1066, "symmetry": "B3 (∥ a)", "relative_intensity": 26, "raman_active": true, "kinetic_energy": "O 52%, P 42%", "motion": "stretches P–O antisymmetrically"}, {"frequency_cm-1": 1092, "symmetry": "B2 (∥ b)", "relative_intensity": 23, "raman_active": true, "kinetic_energy": "O 57%, P 41%", "motion": "stretches P–O antisymmetrically"}, {"frequency_cm-1": 1102, "symmetry": "B1 (∥ c)", "relative_intensity": 1, "raman_active": true, "kinetic_energy": "O 51%, P 40%", "motion": "stretches P–O antisymmetrically"}, {"frequency_cm-1": 1131, "symmetry": "B3 (∥ a)", "relative_intensity": 10, "raman_active": true, "kinetic_energy": "O 53%, P 39%", "motion": "stretches P–O antisymmetrically"}, {"frequency_cm-1": 1642, "symmetry": "B1 (∥ c)", "relative_intensity": 1, "raman_active": true, "kinetic_energy": "H 94%", "motion": "bends H₂O groups"}, {"frequency_cm-1": 1645, "symmetry": "B2 (∥ b)", "relative_intensity": 3, "raman_active": true, "kinetic_energy": "H 94%", "motion": "bends H₂O groups"}, {"frequency_cm-1": 1667, "symmetry": "A", "relative_intensity": null, "raman_active": true, "kinetic_energy": "H 94%", "motion": "bends H₂O groups"}, {"frequency_cm-1": 1668, "symmetry": "B3 (∥ a)", "relative_intensity": 0, "raman_active": true, "kinetic_energy": "H 94%", "motion": "bends H₂O groups"}, {"frequency_cm-1": 1674, "symmetry": "B3 (∥ a)", "relative_intensity": 9, "raman_active": true, "kinetic_energy": "H 93%", "motion": "bends H₂O groups"}, {"frequency_cm-1": 1677, "symmetry": "B1 (∥ c)", "relative_intensity": 2, "raman_active": true, "kinetic_energy": "H 93%", "motion": "bends H₂O groups"}, {"frequency_cm-1": 1700, "symmetry": "A", "relative_intensity": null, "raman_active": true, "kinetic_energy": "H 93%", "motion": "bends H₂O groups"}, {"frequency_cm-1": 1702, "symmetry": "B2 (∥ b)", "relative_intensity": 0, "raman_active": true, "kinetic_energy": "H 93%", "motion": "bends H₂O groups"}, {"frequency_cm-1": 2507, "symmetry": "A", "relative_intensity": null, "raman_active": true, "kinetic_energy": "H 97%", "motion": "stretches P–H"}, {"frequency_cm-1": 2507, "symmetry": "B2 (∥ b)", "relative_intensity": 3, "raman_active": true, "kinetic_energy": "H 97%", "motion": "stretches P–H"}, {"frequency_cm-1": 2509, "symmetry": "B3 (∥ a)", "relative_intensity": 3, "raman_active": true, "kinetic_energy": "H 97%", "motion": "stretches P–H"}, {"frequency_cm-1": 2510, "symmetry": "B1 (∥ c)", "relative_intensity": 0, "raman_active": true, "kinetic_energy": "H 97%", "motion": "stretches P–H"}, {"frequency_cm-1": 3099, "symmetry": "A", "relative_intensity": null, "raman_active": true, "kinetic_energy": "H 93%", "motion": "stretches O–H"}, {"frequency_cm-1": 3109, "symmetry": "B1 (∥ c)", "relative_intensity": 100, "raman_active": true, "kinetic_energy": "H 93%", "motion": "stretches O–H"}, {"frequency_cm-1": 3110, "symmetry": "B3 (∥ a)", "relative_intensity": 38, "raman_active": true, "kinetic_energy": "H 94%", "motion": "stretches O–H"}, {"frequency_cm-1": 3134, "symmetry": "B2 (∥ b)", "relative_intensity": 5, "raman_active": true, "kinetic_energy": "H 93%", "motion": "stretches O–H"}, {"frequency_cm-1": 3208, "symmetry": "A", "relative_intensity": null, "raman_active": true, "kinetic_energy": "H 94%", "motion": "stretches O–H"}, {"frequency_cm-1": 3211, "symmetry": "B3 (∥ a)", "relative_intensity": 62, "raman_active": true, "kinetic_energy": "H 94%", "motion": "stretches O–H"}, {"frequency_cm-1": 3223, "symmetry": "B2 (∥ b)", "relative_intensity": 51, "raman_active": true, "kinetic_energy": "H 94%", "motion": "stretches O–H"}, {"frequency_cm-1": 3223, "symmetry": "B1 (∥ c)", "relative_intensity": 1, "raman_active": true, "kinetic_energy": "H 95%", "motion": "stretches O–H"}, {"frequency_cm-1": 3397, "symmetry": "A", "relative_intensity": null, "raman_active": true, "kinetic_energy": "H 95%", "motion": "stretches O–H"}, {"frequency_cm-1": 3399, "symmetry": "B2 (∥ b)", "relative_intensity": 30, "raman_active": true, "kinetic_energy": "H 95%", "motion": "stretches O–H"}, {"frequency_cm-1": 3405, "symmetry": "B3 (∥ a)", "relative_intensity": 65, "raman_active": true, "kinetic_energy": "H 94%", "motion": "stretches O–H"}, {"frequency_cm-1": 3408, "symmetry": "B1 (∥ c)", "relative_intensity": 1, "raman_active": true, "kinetic_energy": "H 94%", "motion": "stretches O–H"}, {"frequency_cm-1": 3630, "symmetry": "B2 (∥ b)", "relative_intensity": 30, "raman_active": true, "kinetic_energy": "H 94%", "motion": "stretches O–H"}, {"frequency_cm-1": 3631, "symmetry": "A", "relative_intensity": null, "raman_active": true, "kinetic_energy": "H 94%", "motion": "stretches O–H"}, {"frequency_cm-1": 3635, "symmetry": "B1 (∥ c)", "relative_intensity": 4, "raman_active": true, "kinetic_energy": "H 94%", "motion": "stretches O–H"}, {"frequency_cm-1": 3639, "symmetry": "B3 (∥ a)", "relative_intensity": 3, "raman_active": true, "kinetic_energy": "H 94%", "motion": "stretches O–H"}]}, "structure": {"cell": {"a": 6.755, "b": 7.501, "c": 9.19}, "sites": [["Cr", "4a", 0.2272, 0.034, 0.0934], ["H", "4a", 0.0229, 0.448, 0.1561], ["H", "4a", 0.0709, 0.6455, 0.1784], ["H", "4a", 0.1209, 0.3207, 0.9375], ["H", "4a", 0.1309, 0.6944, 0.8883], ["H", "4a", 0.1926, 0.6228, 0.5341], ["P", "4a", 0.016, 0.3173, 0.6489], ["O", "4a", 0.0048, 0.4699, 0.5382], ["O", "4a", 0.0245, 0.8816, 0.6955], ["O", "4a", 0.0356, 0.0578, 0.3081], ["O", "4a", 0.191, 0.2967, 0.0308], ["O", "4a", 0.217, 0.2237, 0.644]], "relaxed_in": "r²SCAN+U (U = 1 eV on Cr)", "starting_structure": "a calculated one from the Materials Project"}, "ground_state": {"method": "r²SCAN+U", "program": "dft", "energy_above_hull_meV_per_atom": 49, "magnetic_order": "antiferromagnetic"}, "notes_on_the_results": {"notes": ["The Born charges, as means over directions and each element's atoms, are 2.12 for Cr, 0.46 for H, 2.99 for P and −1.48 for O. A line's dipole needn't follow from the mean Born charges, since their principal values run from 1.48 to 2.54 for Cr, from −0.25 to 1.58 for H, from 1.74 to 3.66 for P and from −2.73 to −0.80 for O."]}, "run_times": {"this_property": ["r²SCAN+U finite-difference Γ-point phonons with their ground state (48 atoms, 36 k-points, spin-polarised): 29 min on 16 vCPUs (AMD EPYC).", "r²SCAN+U single point with Berry-phase polarisation, 73 runs (48 atoms, 80 k-points, spin-polarised): 29 s to 2.6 min each on 16 vCPUs, summing to 78 min.", "HSE06 single point (48 atoms, 12 k-points, spin-polarised): 8.5 min on 16 vCPUs (Intel Xeon).", "HSE06 DFPT permittivity and Born charges with their ground state (48 atoms, 12 k-points, further k-points of its own for the field's response, spin-polarised): 6.9 min on 32 vCPUs (AMD EPYC).", "Together these used 34 vCPU-hours."]}}